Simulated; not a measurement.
{"property": "hyperfine couplings of a paramagnetic defect, as ESR and ENDOR would see them", "host": "wurtzite AlN", "formula": "AlN", "defect": "C on a site of N next to C on a site of N", "symbol": "C_N–C_N", "charge": 1, "spin_S": "1/2", "method": "Every coupling is calculated by DFT, and not measured, in the plane-wave PAW program VASP 6.6.1 (a patched build), with the tensors as in Szász, Hornos, Marsman and Gali (Phys. Rev. B 88, 075202). Each is under its method's name: the screened hybrid HSE06; DD-PBE0, an unscreened hybrid with a share of 1/ε∞ = 0.236 of exact exchange (with ε∞ from r²SCAN in our DFT code); the meta-GGA r²SCAN; or the GGA PBEsol. With less exact exchange a trapped carrier tends to spread further. The cell has 160 sites, on r²SCAN's lattice from our DFT code, with the Γ point alone, a cutoff of 400 eV and the PAW files Al_GW, C and N. The starting structure and the spin came from an earlier search over sites, shapes and spins, in r²SCAN and HSE06 in our DFT code. HSE06 relaxed it at that spin, aiming at forces under 0.05 eV/Å. Each method was then made self-consistent at that one structure and spin, from HSE06's orbitals. To show the one k-point's error, which is probably smaller in the hybrids, PBEsol was also run on a 2×2×2 Monkhorst–Pack mesh. The contact term includes VASP's perturbative term for the core's polarisation at C and N, which VASP finds with a GGA's potential in every method. It leaves out the frozen core's polarisation at Al. The calculation is scalar-relativistic, with no spin–orbit coupling, and so has no g shift and no orbital term. It has no vibrations either. Nuclear spins, moments and abundances are from EasySpin's table, after Stone (IAEA INDC(NDS)-0658 and 0650).", "lab_check": "For nuclei other than transition-metal guests' own, the method passed its check against 73 measured couplings of 45 centres: HSE06's median error in a coupling's size was 7%, with 65 within 30%. DD-PBE0's was 7%, r²SCAN's 10% and PBEsol's 19%. HSE06's median error in 16 measured quadrupole couplings' sizes was 8%, and 58 of 71 centres had the point group of their source's model. Signs weren't checked, and many of the measured values were read from abstracts or from others' tables. Another 8 measured centres have no finished calculation.", "known_error": "In tests in HSE06 on a few centres, the largest coupling of the atom with the most spin changed by up to 7% in a cell twice as large (5 centres, in SiC, AlN, Si₃N₄ and HfO₂), by up to 3% with a higher cutoff and finer grids (9 centres), and by under 1% when relaxed further (10). In the first two of those tests, weaker couplings changed by up to 11% and 6%. All of those were at the Γ point. For five more centres in smaller cells of InGaZnO₄, In₂O₃ and ZnO, three of them at a mean-value point, the higher cutoff and finer grids changed none by over 4%. In narrower gaps the spin reaches further, and the errors are larger: for Se⁺ in Si, in PBEsol, 512 sites on a mesh changed the nearest Si's coupling by about 20%, and a weaker one by over a factor of two. Each PAW file was tested on a few small radicals or free ions, against all-electron X2C in PySCF in the same functional, with the coupling's operator by our own code. Each isotope below has VASP's error in a for the worst test with s-like spin, and for the worst with pure p or d spin, whose a comes from polarisation alone, where there was such a test. Those errors are percentages of the all-electron HSE06 value, and a positive one lies on the side away from zero. With p or d spin, much of r²SCAN's and PBEsol's difference from HSE06 in a is this error in the core's treatment, so b and the atoms' spins compare the functionals more fairly. The field gradients weren't tested in that way. Quadrupole couplings of B, Zn, Ga, Ge and In may be somewhat off. Searching 61 defects again, with three times the random moves, found a lower state at 7 of their 183 stable charges (4%).", "definitions": "Couplings are for H = S·A·I, with the state's whole spin S, and include the sign of the isotope's magnetic moment. The isotropic part a is the contact term. The axial part b is half of the dipolar principal value of largest size, so an axial tensor has a + 2b along its axis and a − b across it. At g = 2, 28.0 MHz splits a line by 1 mT. Vzz is the electric field gradient's principal value of largest size, and η is |Vxx − Vyy|/|Vzz|. In the methods other than HSE06, b and Vzz are from the principal values whose axes lie nearest to HSE06's. An atom's spin is the net spin, in electrons, of all the space that is nearer to it than to any other atom, so a vacancy's is shared among its neighbours. The parts by angular momentum are those within its PAW sphere, which misses much of a diffuse orbital and can take in some of a neighbour's. Places are in Å from the defect's middle. They and the axes are in the Cartesian frame of the primitive cell below. A small v is a vacancy.", "notes": ["In the search this charge was never the lowest, at any Fermi level in the gap, so it would be seen only out of equilibrium, as after light or irradiation.", "The quadrupole coupling of Al may be somewhat too small, through its PAW file."], "structure_in_HSE06": {"in_words": "One C lies 0.96 Å from a 4-fold site of N, with 1 C at 1.61 Å and 4 Al at 1.87 to 2.30 Å. One C lies 0.53 Å from a 4-fold site of N, with 1 C at 1.61 Å and 4 Al at 1.94 to 2.16 Å. Those two atoms are 1.61 Å apart.", "atoms_as_element_x_y_z_spin": ["C 0.46 0.27 -0.60 0.31", "C -0.46 -0.27 0.60 0.33", "Al -1.05 -0.61 -1.25 0.00", "Al 0.97 0.56 1.62 0.01", "Al 2.35 -0.49 -0.72 0.05", "Al 0.76 2.28 -0.72 0.05", "Al -2.26 0.50 1.51 0.06", "Al -0.71 -2.21 1.50 0.06"]}, "spin_on_all_atoms_by_element": {"HSE06": {"Al": 0.22, "C": 0.64, "N": 0.14}, "DD-PBE0": {"Al": 0.22, "C": 0.64, "N": 0.14}, "r²SCAN": {"Al": 0.22, "C": 0.63, "N": 0.15}, "PBEsol": {"Al": 0.23, "C": 0.6, "N": 0.17}, "PBEsol on the mesh": {"Al": 0.23, "C": 0.6, "N": 0.17}}, "isotopes": {"¹³C": {"I": "1/2", "γ/2π_MHz/T": 10.708, "natural_abundance_percent": 1.07, "tests_on_radicals": {"with s-like spin": {"all_electron_a_in_HSE06_MHz": 288, "VASP's_error_percent": {"HSE06": 1, "r²SCAN": 9, "PBEsol": 5}}, "with pure p spin": {"all_electron_a_in_HSE06_MHz": 83.2, "VASP's_error_percent": {"HSE06": 5, "r²SCAN": 40, "PBEsol": 19}}, "VASP's_error_in_b_in_HSE06_percent": 3}}, "²⁷Al": {"I": "5/2", "γ/2π_MHz/T": 11.103, "Q_barn": 0.1466, "natural_abundance_percent": 100.0, "tests_on_radicals": {"with s-like spin": {"all_electron_a_in_HSE06_MHz": 640, "VASP's_error_percent": {"HSE06": -1, "r²SCAN": -5, "PBEsol": 0}}, "with pure p spin": {"all_electron_a_in_HSE06_MHz": -118, "VASP's_error_percent": {"HSE06": 4, "r²SCAN": 11, "PBEsol": -4}}, "VASP's_error_in_b_in_HSE06_percent": 0}}, "¹⁴N": {"I": "1", "γ/2π_MHz/T": 3.078, "Q_barn": 0.02044, "natural_abundance_percent": 99.632, "tests_on_radicals": {"with s-like spin": {"all_electron_a_in_HSE06_MHz": 127, "VASP's_error_percent": {"HSE06": 2, "r²SCAN": 13, "PBEsol": 5}}, "with pure p spin": {"all_electron_a_in_HSE06_MHz": 26.2, "VASP's_error_percent": {"HSE06": 6, "r²SCAN": 67, "PBEsol": 22}}, "VASP's_error_in_b_in_HSE06_percent": 3}}}, "about_the_shells": "No symmetry was imposed on the runs. The approximate point group has those of the crystal's operations that keep the nearby atoms within 0.07 Å (0.2 Å in a flexible network, if its bonds match), and the main spins and their couplings within 15%, in HSE06 or on a mesh if one was run. Spins and tensors are averaged over it, since the supercell and its k-point often have less symmetry than the defect. Where they split like nuclei by more than that, the group found is too low. A shell is the nuclei of one element that lie about as far from the defect's middle and whose principal values match within about 5% of the largest, by symmetry or by chance. Its values are their mean, and its place, neighbours and axis are those of one of them. Only the defect's own atoms, those with the most spin and the most strongly coupled are given, and none that lies nearly as close to the defect's image in the next cell. The values are for one frozen structure, whose spin can be gathered on fewer atoms than ESR finds. A real centre that hops or tunnels between like distortions shows their average, and one on another of the host's sites may differ.", "approximate_point_group": "Cs", "shells": [{"nucleus": "¹³C", "count": 2, "role": "the defect's own and the one with the most spin in HSE06", "place_Å": "0.46 0.27 -0.60", "neighbours": "1 C at 1.61 Å and 4 Al at 1.87 to 2.30 Å", "spin_on_each_atom": {"HSE06": 0.319, "DD-PBE0": 0.318, "r²SCAN": 0.316, "PBEsol": 0.299, "PBEsol on the mesh": 0.298}, "spin_in_its_sphere_in_HSE06": {"s": 0.007, "p": 0.165}, "isotropic_a_MHz": {"HSE06": 15.6, "DD-PBE0": 14.6, "r²SCAN": 38.0}, "core's_part_of_a_in_HSE06_MHz": -34.9, "axial_b_MHz": {"HSE06": 30.9, "DD-PBE0": 30.8, "r²SCAN": 31.1, "PBEsol": 28.1, "PBEsol on the mesh": 28.0}, "principal_values_in_HSE06_MHz": [77.5, -15.7, -14.9], "axis_of_b_in_HSE06": "-0.50 0.87 0.00"}, {"nucleus": "²⁷Al", "count": 2, "place_Å": "-2.26 0.50 1.51", "from_the_nearest_atom_with_the_most_spin_Å": 2.16, "neighbours": "3 N at 1.86 to 1.91 Å and 1 C at 2.16 Å", "spin_on_each_atom": {"HSE06": 0.055, "DD-PBE0": 0.056, "r²SCAN": 0.054, "PBEsol": 0.053, "PBEsol on the mesh": 0.053}, "spin_in_its_sphere_in_HSE06": {"s": 0.008, "p": 0.02, "d": 0.006}, "isotropic_a_MHz": {"HSE06": 71.4, "DD-PBE0": 71.9, "r²SCAN": 74.2, "PBEsol": 71.1, "PBEsol on the mesh": 71.6}, "axial_b_MHz": {"HSE06": 9.22, "DD-PBE0": 9.23, "r²SCAN": 8.89, "PBEsol": 8.51, "PBEsol on the mesh": 8.51}, "principal_values_in_HSE06_MHz": [89.8, 62.5, 61.9], "axis_of_b_in_HSE06": "0.85 -0.31 -0.43", "quadrupole_coupling_eQVzz/h_MHz": {"HSE06": 8.18, "DD-PBE0": 8.18, "r²SCAN": 7.68, "PBEsol": 7.68, "PBEsol on the mesh": 7.66}, "η_in_HSE06": 0.73}, {"nucleus": "²⁷Al", "count": 2, "place_Å": "0.76 2.28 -0.73", "from_the_nearest_atom_with_the_most_spin_Å": 2.04, "neighbours": "3 N at 1.87 to 1.90 Å and 1 C at 2.04 Å", "spin_on_each_atom": {"HSE06": 0.05, "DD-PBE0": 0.05, "r²SCAN": 0.049, "PBEsol": 0.048, "PBEsol on the mesh": 0.048}, "spin_in_its_sphere_in_HSE06": {"s": 0.008, "p": 0.022, "d": 0.007}, "isotropic_a_MHz": {"HSE06": 67.4, "DD-PBE0": 67.9, "r²SCAN": 67.7, "PBEsol": 63.6, "PBEsol on the mesh": 65.4}, "axial_b_MHz": {"HSE06": 10.1, "DD-PBE0": 10.1, "r²SCAN": 9.79, "PBEsol": 9.5, "PBEsol on the mesh": 9.44}, "principal_values_in_HSE06_MHz": [87.6, 57.8, 56.9], "axis_of_b_in_HSE06": "0.22 0.97 0.13", "quadrupole_coupling_eQVzz/h_MHz": {"HSE06": 7.13, "DD-PBE0": 7.13, "r²SCAN": 6.8, "PBEsol": 6.89, "PBEsol on the mesh": 6.86}, "η_in_HSE06": 0.54}, {"nucleus": "²⁷Al", "count": 1, "place_Å": "-1.05 -0.61 -1.25", "from_the_nearest_atom_with_the_most_spin_Å": 1.87, "neighbours": "2 N at 1.82 Å and 2 C at 1.87 to 1.97 Å", "spin_on_each_atom": {"HSE06": -0.002, "DD-PBE0": -0.002, "r²SCAN": -0.003, "PBEsol": 0.001, "PBEsol on the mesh": 0.001}, "spin_in_its_sphere_in_HSE06": {"s": -0.002, "p": -0.004}, "isotropic_a_MHz": {"HSE06": -13.1, "DD-PBE0": -13.1, "r²SCAN": -15.3, "PBEsol": -12.1, "PBEsol on the mesh": -12.1}, "axial_b_MHz": {"HSE06": -0.87, "DD-PBE0": -0.87, "r²SCAN": -0.92, "PBEsol": -0.81, "PBEsol on the mesh": -0.82}, "principal_values_in_HSE06_MHz": [-14.9, -13.1, -11.4], "quadrupole_coupling_eQVzz/h_MHz": {"HSE06": 16.5, "DD-PBE0": 16.5, "r²SCAN": 15.7, "PBEsol": 15.5, "PBEsol on the mesh": 15.5}, "η_in_HSE06": 0.19}, {"nucleus": "²⁷Al", "count": 1, "place_Å": "0.97 0.56 1.62", "from_the_nearest_atom_with_the_most_spin_Å": 1.94, "neighbours": "3 N at 1.89 Å and 2 C at 1.94 to 2.30 Å", "spin_on_each_atom": {"HSE06": 0.007, "DD-PBE0": 0.007, "r²SCAN": 0.006, "PBEsol": 0.008, "PBEsol on the mesh": 0.009}, "spin_in_its_sphere_in_HSE06": {"s": -0.001, "d": 0.001}, "isotropic_a_MHz": {"HSE06": -8.93, "DD-PBE0": -8.88, "r²SCAN": -9.62, "PBEsol": -7.94, "PBEsol on the mesh": -7.85}, "axial_b_MHz": {"HSE06": -0.6, "DD-PBE0": -0.6, "r²SCAN": -0.6, "PBEsol": -0.6, "PBEsol on the mesh": -0.64}, "principal_values_in_HSE06_MHz": [-10.1, -8.75, -7.91], "axis_of_b_in_HSE06": "0.74 0.43 -0.52", "quadrupole_coupling_eQVzz/h_MHz": {"HSE06": 3.25, "DD-PBE0": 3.26, "r²SCAN": 3.0, "PBEsol": 3.15, "PBEsol on the mesh": 3.18}, "η_in_HSE06": 0.65}, {"nucleus": "¹⁴N", "count": 2, "place_Å": "-2.29 2.28 0.97", "from_the_nearest_atom_with_the_most_spin_Å": 3.16, "neighbours": "4 Al at 1.86 to 1.90 Å", "spin_on_each_atom": {"HSE06": 0.023, "DD-PBE0": 0.023, "r²SCAN": 0.025, "PBEsol": 0.027, "PBEsol on the mesh": 0.027}, "spin_in_its_sphere_in_HSE06": {"s": 0.002, "p": 0.017}, "isotropic_a_MHz": {"HSE06": 4.52, "DD-PBE0": 4.49, "r²SCAN": 5.29, "PBEsol": 4.2, "PBEsol on the mesh": 4.27}, "core's_part_of_a_in_HSE06_MHz": -1.19, "axial_b_MHz": {"HSE06": 1.33, "DD-PBE0": 1.33, "r²SCAN": 1.44, "PBEsol": 1.43, "PBEsol on the mesh": 1.42}, "principal_values_in_HSE06_MHz": [7.18, 3.22, 3.17], "axis_of_b_in_HSE06": "-0.56 0.83 -0.02", "quadrupole_coupling_eQVzz/h_MHz": {"HSE06": -0.32, "DD-PBE0": -0.32, "r²SCAN": -0.33, "PBEsol": -0.32, "PBEsol on the mesh": -0.31}, "η_in_HSE06": 0.5}, {"nucleus": "¹⁴N", "count": 2, "place_Å": "-0.76 3.12 -1.47", "from_the_nearest_atom_with_the_most_spin_Å": 3.23, "neighbours": "4 Al at 1.88 to 1.90 Å", "spin_on_each_atom": {"HSE06": 0.021, "DD-PBE0": 0.021, "r²SCAN": 0.022, "PBEsol": 0.024, "PBEsol on the mesh": 0.024}, "spin_in_its_sphere_in_HSE06": {"s": 0.002, "p": 0.014}, "isotropic_a_MHz": {"HSE06": 3.92, "DD-PBE0": 3.9, "r²SCAN": 4.63, "PBEsol": 3.65, "PBEsol on the mesh": 3.87}, "core's_part_of_a_in_HSE06_MHz": -1.02, "axial_b_MHz": {"HSE06": 1.15, "DD-PBE0": 1.15, "r²SCAN": 1.24, "PBEsol": 1.26, "PBEsol on the mesh": 1.25}, "principal_values_in_HSE06_MHz": [6.21, 2.79, 2.77], "axis_of_b_in_HSE06": "-0.37 0.91 -0.18", "quadrupole_coupling_eQVzz/h_MHz": {"HSE06": -0.33, "DD-PBE0": -0.33, "r²SCAN": -0.34, "PBEsol": -0.34, "PBEsol on the mesh": -0.33}, "η_in_HSE06": 0.26}, {"nucleus": "²⁷Al", "count": 2, "place_Å": "-3.86 3.16 1.58", "from_the_nearest_atom_with_the_most_spin_Å": 4.92, "neighbours": "4 N at 1.88 to 1.90 Å", "spin_on_each_atom": {"HSE06": 0.003, "DD-PBE0": 0.003, "r²SCAN": 0.003, "PBEsol": 0.003, "PBEsol on the mesh": 0.003}, "spin_in_its_sphere_in_HSE06": {"s": 0.001, "p": 0.001}, "isotropic_a_MHz": {"HSE06": 4.59, "DD-PBE0": 4.7, "r²SCAN": 5.42, "PBEsol": 5.72, "PBEsol on the mesh": 5.72}, "axial_b_MHz": {"HSE06": 0.68, "DD-PBE0": 0.68, "r²SCAN": 0.74, "PBEsol": 0.8, "PBEsol on the mesh": 0.8}, "principal_values_in_HSE06_MHz": [5.94, 3.91, 3.91], "axis_of_b_in_HSE06": "0.85 -0.38 -0.38", "quadrupole_coupling_eQVzz/h_MHz": {"HSE06": 1.71, "DD-PBE0": 1.71, "r²SCAN": 1.68, "PBEsol": 1.64, "PBEsol on the mesh": 1.61}, "η_in_HSE06": 0.74}], "agreement_between_methods": {"about": "Each is against HSE06. The overlap is 1 − Σ|s − s′|/Σ(|s| + |s′|) over all atoms, and is 1 where their spins are the same. The counts and the mean are over the shells above that have a principal value of 5 MHz or more in HSE06, and the mean is of the changes' sizes, in the principal value whose axis lies nearest to that of HSE06's largest. DD-PBE0 has nearly HSE06's share of exact exchange in this host, so their agreement is little test.", "DD-PBE0": {"overlap_of_the_atoms'_spins": 1.0, "shells_with_the_same_sign_of_a": "8 of 8", "same_strongest_shell": true, "mean_change_in_the_largest_principal_value_percent": 1}, "r²SCAN": {"overlap_of_the_atoms'_spins": 0.99, "shells_with_the_same_sign_of_a": "8 of 8", "same_strongest_shell": false, "mean_change_in_the_largest_principal_value_percent": 12}, "PBEsol": {"overlap_of_the_atoms'_spins": 0.95, "shells_with_the_same_sign_of_a": "8 of 8", "same_strongest_shell": true, "mean_change_in_the_largest_principal_value_percent": 8}}, "host_crystal": {"space_group": "P6_3mc", "primitive_cell_Å": ["3.1071 0.0000 0.0000", "-1.5536 2.6908 0.0000", "0.0000 0.0000 4.9789"], "supercell_matrix": [[-4, 0, 0], [1, -2, 2], [2, 5, 0]], "nearest_image_Å": 12.4}, "run_times": ["a rough start in PBEsol or PBEsol+U, an HSE06 relaxation, and the couplings in HSE06 and then in the three other methods, and in PBEsol on a mesh, in VASP (160 atoms): 2,891 s on 16 vCPUs (AMD EPYC)."]}